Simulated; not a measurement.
{"formula": "CsMnMoCl6", "space_group": "P312", "property": "magnetic ground state among collinear orders", "method": {"name": "r²SCAN+U+rVV10 (U = 1.7 eV on Mn and 2.7 eV on Mo)", "program": "dft", "known_error": "On oxides and halides with a U in our tests, it told rightly whether a magnet has a net moment or is an antiferromagnet in 158 of 184, missed measured ordered moments by 0.3 μB on average, and gave an order to 10 of 11 that really have none. Its competing phases and elements may have used any of our builds. Put on one zero, their energies agreed within 0.13 meV per atom in nine of ten, but about one magnetic run in fifty ended in another state."}, "notes": ["The moments are spins alone, and a site's is that within a sphere whose radius is about 0.4 of its atom's shortest bond. That holds only a third to three quarters of a 4d or 5d ion's spin."], "caution": "Some of these results are doubtful; see the notes after them.", "structure": {"cell": {"a": 6.462, "c": 7.814}, "sites": [["Cs", "1a", 0, 0, 0], ["Mn", "1d", "1/3", "2/3", 0.5], ["Mo", "1f", "2/3", "1/3", 0.5], ["Cl", "6l", 0.3671, 0.0077, 0.6821]], "relaxed_in": "r²SCAN+U+rVV10 (U = 1.7 eV on Mn and 2.7 eV on Mo)", "starting_structure": "a calculated one from the Alexandria database"}, "values": {"magnetic_order": "ferromagnetic", "kind_of_order_is_decided_in_this_method": false, "net_moment_μB_per_formula_unit": 8.0, "magnetisation_T": 0.33, "site_moments_μB": {"Mn": 4.51, "Mo": 2.16, "Cl": 0.03}, "list_of_orders": [{"order": "spins opposed in none of the Mn–Mo pairs at 3.73 Å and all of the Mn–Mn pairs at 7.81 Å", "energy_meV_per_magnetic_atom": 0.0}, {"order": "parallel spins", "energy_meV_per_magnetic_atom": 0}, {"order": "spins opposed in 1/3 of the Mn–Mo pairs at 3.73 Å and none of the Mn–Mn pairs at 7.81 Å", "energy_meV_per_magnetic_atom": 0.5}, {"order": "spins opposed in all of the Mn–Mo pairs at 3.73 Å and all of the Mn–Mn pairs at 7.81 Å", "energy_meV_per_magnetic_atom": 2.3}, {"order": "Mn opposed to Mo (spins opposed in all of the Mn–Mo pairs at 3.73 Å and none of the Mn–Mn pairs at 7.81 Å)", "energy_meV_per_magnetic_atom": 2.3}]}, "ground_state": {"method": "r²SCAN+U+rVV10", "program": "dft", "energy_above_hull_meV_per_atom": 30}, "notes_on_the_results": {"notes": ["By their coarse meshes of k-points, the list's energies can be several meV off.", "The magnetic order is undecided, since the lowest states are too close to rank with confidence. One of them has opposed spins and no net moment, and the values are for another.", "This is the lowest state found from nine collinear starts. The list's distances and energies, per Mn or Mo atom, are from rougher runs with fewer k-points, on the structure relaxed from parallel spins. With the full k-points, and relaxed only where that promised a gain, the best other state lies within 0.1 meV per Mn or Mo atom of it. The gap depends on the order: in r²SCAN+U+rVV10 and on the same k-points, another state, with opposed spins and no net moment, has a gap that is 0.05 eV wider. In the rougher runs, an opposed order at +2.3 meV per Mn or Mo atom has a gap in r²SCAN+U+rVV10 that is 0.21 eV wider than parallel spins'. The list leaves out further states, from +0.5 up.", "The gap in r²SCAN+U+rVV10 may be too narrow, but a U on Mo or W can also open a gap in a crystal that is really a metal."]}}